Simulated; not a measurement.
{"material": "RuO₂ on diamond(001)", "family": "contacts to diamond", "design": {"semiconductor": "diamond", "face": "(001)", "contact": "RuO2", "termination": null}, "name": "RuO₂ on diamond(001)", "semiconductor": "diamond", "semiconductor_face": "(001)", "contact": "RuO2", "contact_structure": "rutile type", "contact_space_group": "P4_2/mnm", "spin": "none, so any magnetic order is left out", "terminating_element": null, "segregated_element": null, "method": "Periodic cells of alternating semiconductor and contact, each with two interfaces and its own orientation of the contact, which takes the strain. The learned potential PET-MAD chose each cell's endings and arrangement. Our DFT code then relaxed all but the semiconductor's middle in r²SCAN (PAW, 480 eV). A barrier joins r²SCAN's Fermi level to the bulk's HSE06 band edges through the electrostatic potential in that middle, with spin–orbit coupling in the valence edge. It and the interface energy are means of the cell's two interfaces. The interface energy is against the bulk semiconductor and the strained contact, whose strain energy is the learned potential's, at the chemical potentials given, which are in the middle of any range that is left free, and against the pure element for any added atoms. That with no reservoir has each cell at the potentials that favour it least, of those that the two crystals allow. A relaxation has settled once its forces are under 0.12 eV/Å and the next step promises under 0.03 eV, or once they are under 0.35 eV/Å and two steps have gained under 0.03 eV.", "check_against_measurements": {"summary": "This method failed its comparison with measurements on such contacts. Against published hole barriers of 38 contacts on bare or terminated diamond, it was 0.62 eV off (root mean square), and 0.31 eV too high on average. The difference between two contacts or terminations was 0.66 eV off, which ties with the 0.67 eV of predicting none. Compounds and interface energies are unchecked. That comparison came before terminated faces were made to keep their order, and a rerun of most of those cases was no better. The calculated gap is 5.30 eV, against a measured 5.47 (as quoted by Baumann and Nemanich, Journal of Applied Physics 83, 2072, 1998). So these values are this method's, and aren't known to be a real contact's.", "properties": {}}, "notes": ["every interface is clean and at 0 K; the search lets the outer 3 to 4 Å of each crystal mix, which for a reactive metal can take up most or all of the contact, as that may be only 11 Å thick", "the search is short and can miss the lowest arrangement, and the barriers have no image lowering or band bending", "the k-mesh is shifted to leave out the zone's centre, so states at a band's very edge aren't sampled; a negative barrier means that the Fermi level lies in the band, and its size is rough", "VASP supplied the band edges' small steps from the k-mesh to the true extrema, and the spin–orbit shift"], "electron_barrier_eV": 3.45, "hole_barrier_eV": 1.85, "hse06_band_gap_eV": 5.3, "interface_energy_J_per_m2": 2.5, "interface_energy_with_no_reservoir_J_per_m2": 3.8, "values_are": "means over the cells", "cells_without_a_result": 0, "barrier_standard_error_eV": 0.1, "barrier_standard_error_is": "from the 0.14 eV by which such a contact's cells usually scatter", "chemical_potentials_against_the_elements_eV": {"C": 0.0, "Ru": -1.77, "O": -0.89}, "cells": [{"contact_face": "(100)", "contact_strains_percent": [4.1, -1.5], "area_angstrom2": 57.1, "formula": "C171O49Ru19", "electron_barrier_eV": 3.49, "hole_barrier_eV": 1.81, "interface_energy_J_per_m2": 2.43, "k_mesh": [4, 4, 1], "largest_force_eV_per_angstrom": 0.273, "relaxation_settled": true, "thickest_mixed_layer_angstrom": 0.0, "contact_atoms": 68, "contact_atoms_over_3.6_angstrom_from_the_semiconductors": 42, "structure_from_the_learned_potential": {"lattice_angstrom": [[-7.553, 0.0, 0.0], [-2.518, -7.553, 0.0], [2.113, 0.774, 29.822]], "species": ["O", "O", "O", "O", "O", "O", "O", "O", "Ru", "Ru", "Ru", "O", "O", "O", "O", "O", "O", "O", "O", "C", "C", "C", "C", "C", "C", "C", "C", "C", "C", "C", "C", "C", "C", "C", "C", "C", "C", "C", "C", "C", "C", "C", "C", "C", "C", "C", "C", "C", "C", "C", "C", "C", "C", "C", "C", "C", "C", "C", "C", "C", "C", "C", "C", "C", "C", "C", "C", "C", "C", "C", "C", "C", "C", "C", "C", "C", "C", "C", "C", "C", "C", "C", "C", "C", "C", "C", "C", "C", "C", "C", "C", "C", "C", "C", "C", "C", "C", "C", "C", "C", "C", "C", "C", "C", "C", "C", "C", "C", "C", "C", "C", "C", "C", "C", "C", "C", "C", "C", "C", "C", "C", "C", "C", "C", "C", "C", "C", "C", "C", "C", "C", "C", "C", "C", "C", "C", "C", "C", "C", "C", "C", "C", "C", "C", "C", "C", "C", "C", "C", "C", "C", "C", "C", "C", "C", "C", "C", "C", "C", "C", "C", "C", "C", "C", "C", "C", "C", "C", "C", "C", "C", "C", "C", "C", "C", "C", "C", "C", "C", "C", "C", "C", "C", "C", "C", "C", "C", "C", "C", "C", "O", "O", "O", "O", "O", "O", "O", "O", "O", "Ru", "Ru", "Ru", "Ru", "O", "O", "O", "O", "O", "O", "O", "O", "Ru", "Ru", "Ru", "Ru", "O", "O", "O", "O", "O", "O", "O", "O", "Ru", "Ru", "Ru", "Ru", "O", "O", "O", "O", "O", "O", "O", "O", "Ru", "Ru", "Ru", "Ru"], "cartesian_positions_angstrom": [[-4.569, -3.754, -11.856], [-2.128, -1.77, -11.747], [-7.118, -5.487, -11.731], [-9.654, -7.421, -11.704], [-7.283, -2.775, -11.414], [-4.5, -0.628, -11.427], [-2.077, -4.59, -11.388], [-4.628, -6.533, -11.345], [-7.9, -4.232, -10.495], [-2.925, -6.177, -10.49], [-2.989, -0.596, -10.471], [-3.685, -2.152, -9.384], [-8.788, -5.604, -9.364], [-1.235, -0.099, -9.249], [-3.787, -5.015, -9.231], [-1.292, -3.041, -9.108], [-6.3, -4.438, -9.101], [-6.382, -7.151, -9.038], [-6.333, -1.603, -8.985], [-3.753, -1.951, -8.066], [-6.297, -4.994, -7.996], [-6.284, -2.272, -7.982], [-1.252, -2.597, -7.974], [-8.804, -5.65, -7.972], [-3.787, -5.49, -7.978], [-3.8, -7.173, -7.957], [-3.786, -0.284, -7.879], [-8.803, -7.161, -7.705], [-5.014, -2.449, -7.199], [-2.514, -2.423, -7.185], [-7.548, -5.147, -7.173], [-7.545, -2.516, -7.163], [-5.035, -5.109, -7.164], [-2.523, -5.152, -7.155], [-2.523, -7.513, -7.088], [-5.031, -7.542, -7.072], [-5.038, -0.015, -7.032], [-2.53, -3.795, -6.327], [-5.006, -3.773, -6.318], [-7.559, -3.805, -6.281], [-7.565, -1.249, -6.242], [-2.468, -1.246, -6.205], [-5.067, -1.26, -6.189], [-5.075, -6.301, -6.189], [-7.502, -6.306, -6.164], [-2.532, -6.292, -6.142], [-3.772, -3.782, -5.388], [-6.283, -3.78, -5.387], [-8.819, -3.786, -5.388], [-6.307, -1.264, -5.327], [-1.248, -1.259, -5.326], [-3.768, -1.261, -5.333], [-3.792, -6.295, -5.309], [-8.806, -6.29, -5.3], [-6.285, -6.294, -5.292], [-3.772, -2.521, -4.465], [-6.303, -2.524, -4.46], [-1.256, -2.525, -4.462], [-3.782, -5.036, -4.454], [-8.813, -5.032, -4.45], [-6.289, -5.028, -4.449], [-8.813, -7.555, -4.435], [-3.778, -7.553, -4.434], [-3.774, -0.006, -4.434], [-2.518, -5.036, -3.561], [-2.518, -2.518, -3.561], [-7.553, -5.036, -3.561], [-7.553, -2.518, -3.561], [-7.553, 0.0, -3.561], [-5.036, -5.036, -3.561], [-5.036, -2.518, -3.561], [-5.036, 0.0, -3.561], [-2.518, 0.0, -3.561], [-2.518, -3.777, -2.67], [-2.518, -1.259, -2.67], [-7.553, -3.777, -2.67], [-7.553, -1.259, -2.67], [-2.518, -6.294, -2.67], [-5.036, -3.777, -2.67], [-5.036, -1.259, -2.67], [-7.553, -6.294, -2.67], [-5.036, -6.294, -2.67], [-8.812, -6.294, -1.78], [-1.259, -3.777, -1.78], [-6.294, -6.294, -1.78], [-6.294, -3.777, -1.78], [-6.294, -1.259, -1.78], [-3.777, -6.294, -1.78], [-3.777, -3.777, -1.78], [-3.777, -1.259, -1.78], [-1.259, -1.259, -1.78], [-8.812, -5.036, -0.89], [-1.259, -2.518, -0.89], [-6.294, -5.036, -0.89], [-6.294, -2.518, -0.89], [-6.294, 0.0, -0.89], [-3.777, -5.036, -0.89], [-3.777, -2.518, -0.89], [-3.777, 0.0, -0.89], [-1.259, 0.0, -0.89], [-7.553, -7.553, 0.0], [-7.553, -5.036, 0.0], [-5.036, -7.553, 0.0], [-5.036, -5.036, 0.0], [-5.036, -2.518, 0.0], [-2.518, -7.553, 0.0], [-2.518, -5.036, 0.0], [-2.518, -2.518, 0.0], [-7.553, -2.518, 0.0], [-7.553, -6.294, 0.89], [-7.553, -3.777, 0.89], [-5.036, -6.294, 0.89], [-5.036, -3.777, 0.89], [-5.036, -1.259, 0.89], [-2.518, -6.294, 0.89], [-2.518, -3.777, 0.89], [-2.518, -1.259, 0.89], [-7.553, -1.259, 0.89], [-3.777, -1.259, 1.78], [-6.294, -6.294, 1.78], [-1.259, -1.259, 1.78], [-3.777, -6.294, 1.78], [-3.777, -3.777, 1.78], [-6.294, -1.259, 1.78], [-8.812, -6.294, 1.78], [-8.812, -3.777, 1.78], [-6.294, -3.777, 1.78], [-6.294, -7.553, 2.67], [-6.294, -5.036, 2.67], [-3.777, -7.553, 2.67], [-3.777, -5.036, 2.67], [-3.777, -2.518, 2.67], [-8.812, -7.553, 2.67], [-8.812, -5.036, 2.67], [-1.259, -2.518, 2.67], [-6.294, -2.518, 2.67], [-2.518, -2.518, 3.561], [-2.518, 0.0, 3.561], [-7.553, -2.518, 3.561], [-2.518, -7.553, 3.561], [-2.518, -5.036, 3.561], [-5.036, -2.518, 3.561], [-7.553, -7.553, 3.561], [-7.553, -5.036, 3.561], [-5.036, -5.036, 3.561], [-7.562, -6.294, 4.435], [-5.038, -1.261, 4.438], [-2.51, -3.776, 4.448], [-7.552, -3.765, 4.448], [-5.035, -6.296, 4.448], [-5.037, -3.786, 4.448], [-7.559, -1.258, 4.45], [-2.516, -6.294, 4.463], [-2.517, -1.26, 4.463], [-6.312, -6.298, 5.297], [-6.3, -1.258, 5.316], [-3.792, -1.267, 5.326], [-3.77, -3.799, 5.329], [-6.297, -3.773, 5.333], [-8.802, -3.754, 5.346], [-8.806, -6.287, 5.346], [-3.771, -6.292, 5.366], [-1.247, -1.251, 5.374], [-6.332, -7.524, 6.183], [-6.315, -5.079, 6.18], [-3.794, -2.572, 6.195], [-6.276, -2.478, 6.216], [-6.28, -0.04, 6.216], [-8.785, -4.977, 6.223], [-3.766, -5.039, 6.268], [-1.25, -2.501, 6.278], [-3.779, -7.542, 6.274], [-5.1, -5.057, 7.088], [-2.607, -0.002, 7.098], [-2.574, -2.496, 7.118], [-5.027, -2.543, 7.115], [-5.041, -0.02, 7.12], [-7.534, -5.038, 7.12], [-2.44, -5.009, 7.173], [-10.018, -7.531, 7.18], [-7.482, -2.515, 7.183], [-2.971, -1.235, 7.921], [-5.441, -3.827, 7.918], [-5.03, -6.31, 7.934], [-7.892, -6.321, 7.942], [-2.502, -3.709, 7.991], [-7.497, -1.235, 7.997], [-4.629, -1.318, 8.014], [-9.577, -6.25, 8.012], [-7.109, -3.808, 8.013], [-4.742, -6.296, 9.103], [-4.898, -3.957, 9.138], [-2.416, -1.134, 9.153], [-7.362, -6.416, 9.173], [-2.492, -3.619, 9.196], [-7.521, -1.229, 9.22], [-2.311, -6.094, 9.343], [-4.969, -1.431, 9.344], [-7.46, -3.816, 9.355], [-8.271, -5.418, 10.53], [-3.224, -7.392, 10.551], [-5.844, -3.432, 10.644], [-3.36, -1.734, 10.655], [-6.548, -5.07, 11.403], [-9.058, -7.053, 11.419], [-1.567, -1.392, 11.492], [-4.136, -3.248, 11.563], [-4.007, -6.142, 11.814], [-4.052, -0.46, 11.821], [-1.538, -4.251, 11.853], [-6.621, -2.318, 11.932], [-5.824, -0.692, 12.773], [-8.362, -2.611, 12.794], [-3.264, -4.533, 12.774], [-5.757, -6.367, 12.726], [-2.536, -2.89, 13.67], [-5.018, -4.775, 13.648], [-7.516, -6.622, 13.616], [-7.557, -0.965, 13.671], [-5.044, -1.9, 14.08], [-7.549, -3.815, 14.085], [-2.489, -5.726, 14.083], [-5.034, -7.577, 14.07], [-3.305, -1.646, 14.96], [-5.803, -3.547, 14.957], [-8.299, -5.462, 14.956], [-3.294, -7.321, 14.978], [-4.066, -3.273, 15.841], [-6.559, -5.174, 15.858], [-9.089, -7.097, 15.87], [-1.565, -1.39, 15.842], [-4.056, -0.438, 16.301], [-6.609, -2.346, 16.25], [-1.527, -4.267, 16.258], [-4.052, -6.08, 16.251], [-5.772, -0.749, 17.223], [-8.355, -2.607, 17.154], [-3.26, -4.472, 17.167], [-5.79, -6.368, 17.198]]}, "structure_relaxed_in_r2scan": {"lattice_angstrom": [[-7.553, 0.0, 0.0], [-2.518, -7.553, 0.0], [2.103, 0.825, 29.843]], "species": ["O", "O", "O", "O", "O", "O", "O", "O", "Ru", "Ru", "Ru", "O", "O", "O", "O", "O", "O", "O", "O", "C", "C", "C", "C", "C", "C", "C", "C", "C", "C", "C", "C", "C", "C", "C", "C", "C", "C", "C", "C", "C", "C", "C", "C", "C", "C", "C", "C", "C", "C", "C", "C", "C", "C", "C", "C", "C", "C", "C", "C", "C", "C", "C", "C", "C", "C", "C", "C", "C", "C", "C", "C", "C", "C", "C", "C", "C", "C", "C", "C", "C", "C", "C", "C", "C", "C", "C", "C", "C", "C", "C", "C", "C", "C", "C", "C", "C", "C", "C", "C", "C", "C", "C", "C", "C", "C", "C", "C", "C", "C", "C", "C", "C", "C", "C", "C", "C", "C", "C", "C", "C", "C", "C", "C", "C", "C", "C", "C", "C", "C", "C", "C", "C", "C", "C", "C", "C", "C", "C", "C", "C", "C", "C", "C", "C", "C", "C", "C", "C", "C", "C", "C", "C", "C", "C", "C", "C", "C", "C", "C", "C", "C", "C", "C", "C", "C", "C", "C", "C", "C", "C", "C", "C", "C", "C", "C", "C", "C", "C", "C", "C", "C", "C", "C", "C", "C", "C", "C", "C", "C", "C", "O", "O", "O", "O", "O", "O", "O", "O", "O", "Ru", "Ru", "Ru", "Ru", "O", "O", "O", "O", "O", "O", "O", "O", "Ru", "Ru", "Ru", "Ru", "O", "O", "O", "O", "O", "O", "O", "O", "Ru", "Ru", "Ru", "Ru", "O", "O", "O", "O", "O", "O", "O", "O", "Ru", "Ru", "Ru", "Ru"], "cartesian_positions_angstrom": [[-4.564, -3.758, -11.856], [-2.096, -1.784, -11.74], [-7.1, -5.502, -11.735], [-9.623, -7.454, -11.719], [-7.28, -2.813, -11.452], [-4.432, -0.586, -11.459], [-2.059, -4.604, -11.412], [-4.588, -6.534, -11.382], [-7.881, -4.26, -10.499], [-2.903, -6.176, -10.52], [-2.944, -0.58, -10.482], [-3.678, -2.138, -9.397], [-8.786, -5.599, -9.356], [-1.247, -0.096, -9.25], [-3.778, -5.012, -9.234], [-1.302, -3.057, -9.097], [-6.295, -4.432, -9.109], [-6.381, -7.131, -9.035], [-6.346, -1.691, -9.047], [-3.76, -1.942, -8.079], [-6.295, -5.007, -8.01], [-6.292, -2.276, -8.002], [-1.26, -2.588, -7.974], [-8.805, -5.648, -7.963], [-3.785, -5.487, -7.985], [-3.799, -7.169, -7.953], [-3.788, -0.28, -7.88], [-8.8, -7.154, -7.726], [-5.018, -2.44, -7.209], [-2.524, -2.418, -7.188], [-7.548, -5.141, -7.176], [-7.551, -2.511, -7.162], [-5.035, -5.098, -7.166], [-2.523, -5.148, -7.155], [-2.518, -7.51, -7.088], [-5.035, -7.539, -7.075], [-5.036, -0.011, -7.035], [-2.532, -3.792, -6.336], [-5.012, -3.763, -6.325], [-7.563, -3.804, -6.286], [-7.569, -1.247, -6.236], [-2.474, -1.244, -6.206], [-5.071, -1.256, -6.194], [-5.081, -6.294, -6.191], [-7.506, -6.301, -6.164], [-2.53, -6.289, -6.14], [-3.772, -3.776, -5.397], [-6.29, -3.785, -5.39], [-8.823, -3.784, -5.391], [-6.309, -1.262, -5.332], [-1.257, -1.257, -5.324], [-3.774, -1.261, -5.331], [-3.797, -6.296, -5.312], [-8.806, -6.296, -5.3], [-6.286, -6.294, -5.292], [-3.772, -2.522, -4.464], [-6.302, -2.523, -4.465], [-1.256, -2.526, -4.463], [-3.782, -5.033, -4.46], [-8.813, -5.033, -4.452], [-6.289, -5.031, -4.447], [-8.813, -7.558, -4.432], [-3.778, -7.553, -4.432], [-3.774, -0.006, -4.433], [-2.518, -5.036, -3.561], [-2.518, -2.518, -3.561], [-7.553, -5.036, -3.561], [-7.553, -2.518, -3.561], [-7.553, 0.0, -3.561], [-5.036, -5.036, -3.561], [-5.036, -2.518, -3.561], [-5.036, 0.0, -3.561], [-2.518, 0.0, -3.561], [-2.518, -3.777, -2.67], [-2.518, -1.259, -2.67], [-7.553, -3.777, -2.67], [-7.553, -1.259, -2.67], [-2.518, -6.294, -2.67], [-5.036, -3.777, -2.67], [-5.036, -1.259, -2.67], [-7.553, -6.294, -2.67], [-5.036, -6.294, -2.67], [-8.812, -6.294, -1.78], [-1.259, -3.777, -1.78], [-6.294, -6.294, -1.78], [-6.294, -3.777, -1.78], [-6.294, -1.259, -1.78], [-3.777, -6.294, -1.78], [-3.777, -3.777, -1.78], [-3.777, -1.259, -1.78], [-1.259, -1.259, -1.78], [-8.812, -5.036, -0.89], [-1.259, -2.518, -0.89], [-6.294, -5.036, -0.89], [-6.294, -2.518, -0.89], [-6.294, 0.0, -0.89], [-3.777, -5.036, -0.89], [-3.777, -2.518, -0.89], [-3.777, 0.0, -0.89], [-1.259, 0.0, -0.89], [-7.553, -7.553, 0.0], [-7.553, -5.036, 0.0], [-5.036, -7.553, 0.0], [-5.036, -5.036, 0.0], [-5.036, -2.518, 0.0], [-2.518, -7.553, 0.0], [-2.518, -5.036, 0.0], [-2.518, -2.518, 0.0], [-7.553, -2.518, 0.0], [-7.553, -6.294, 0.89], [-7.553, -3.777, 0.89], [-5.036, -6.294, 0.89], [-5.036, -3.777, 0.89], [-5.036, -1.259, 0.89], [-2.518, -6.294, 0.89], [-2.518, -3.777, 0.89], [-2.518, -1.259, 0.89], [-7.553, -1.259, 0.89], [-3.777, -1.259, 1.78], [-6.294, -6.294, 1.78], [-1.259, -1.259, 1.78], [-3.777, -6.294, 1.78], [-3.777, -3.777, 1.78], [-6.294, -1.259, 1.78], [-8.812, -6.294, 1.78], [-8.812, -3.777, 1.78], [-6.294, -3.777, 1.78], [-6.294, -7.553, 2.67], [-6.294, -5.036, 2.67], [-3.777, -7.553, 2.67], [-3.777, -5.036, 2.67], [-3.777, -2.518, 2.67], [-8.812, -7.553, 2.67], [-8.812, -5.036, 2.67], [-1.259, -2.518, 2.67], [-6.294, -2.518, 2.67], [-2.518, -2.518, 3.561], [-2.518, 0.0, 3.561], [-7.553, -2.518, 3.561], [-2.518, -7.553, 3.561], [-2.518, -5.036, 3.561], [-5.036, -2.518, 3.561], [-7.553, -7.553, 3.561], [-7.553, -5.036, 3.561], [-5.036, -5.036, 3.561], [-7.558, -6.294, 4.434], [-5.032, -1.262, 4.438], [-2.513, -3.777, 4.45], [-7.555, -3.766, 4.452], [-5.034, -6.298, 4.453], [-5.041, -3.787, 4.448], [-7.556, -1.26, 4.452], [-2.512, -6.294, 4.467], [-2.518, -1.258, 4.464], [-6.31, -6.304, 5.305], [-6.297, -1.264, 5.319], [-3.792, -1.274, 5.335], [-3.775, -3.799, 5.33], [-6.3, -3.779, 5.338], [-8.808, -3.748, 5.349], [-8.798, -6.288, 5.35], [-3.773, -6.297, 5.373], [-1.248, -1.253, 5.373], [-6.327, -7.53, 6.196], [-6.31, -5.084, 6.193], [-3.8, -2.578, 6.203], [-6.281, -2.486, 6.223], [-6.282, -0.046, 6.219], [-8.786, -4.975, 6.226], [-3.77, -5.04, 6.266], [-1.255, -2.498, 6.284], [-3.782, -7.551, 6.279], [-5.09, -5.065, 7.107], [-2.598, -0.012, 7.116], [-2.581, -2.506, 7.125], [-5.034, -2.545, 7.125], [-5.043, -0.022, 7.125], [-7.533, -5.042, 7.128], [-2.451, -5.02, 7.164], [-10.021, -7.538, 7.183], [-7.492, -2.517, 7.19], [-2.97, -1.251, 7.939], [-5.435, -3.823, 7.93], [-5.03, -6.318, 7.96], [-7.895, -6.322, 7.944], [-2.508, -3.736, 7.991], [-7.512, -1.239, 8.002], [-4.637, -1.315, 8.028], [-9.588, -6.259, 8.009], [-7.112, -3.808, 8.021], [-4.791, -6.305, 9.14], [-4.909, -3.926, 9.162], [-2.428, -1.193, 9.176], [-7.375, -6.408, 9.18], [-2.494, -3.672, 9.191], [-7.562, -1.225, 9.221], [-2.318, -6.105, 9.341], [-4.994, -1.414, 9.348], [-7.468, -3.817, 9.362], [-8.282, -5.426, 10.557], [-3.229, -7.363, 10.603], [-5.841, -3.45, 10.689], [-3.362, -1.634, 10.717], [-6.546, -5.052, 11.442], [-9.047, -6.996, 11.465], [-1.567, -1.331, 11.572], [-4.102, -3.183, 11.576], [-3.989, -6.084, 11.84], [-4.053, -0.359, 11.86], [-1.503, -4.194, 11.855], [-6.591, -2.223, 11.89], [-5.799, -0.634, 12.791], [-8.323, -2.567, 12.785], [-3.222, -4.482, 12.792], [-5.736, -6.314, 12.766], [-2.495, -2.839, 13.694], [-4.994, -4.701, 13.664], [-7.491, -6.572, 13.668], [-7.533, -0.926, 13.689], [-5.021, -1.858, 14.078], [-7.531, -3.771, 14.085], [-2.467, -5.673, 14.091], [-5.002, -7.529, 14.084], [-3.279, -1.607, 14.969], [-5.782, -3.502, 14.967], [-8.285, -5.421, 14.985], [-3.268, -7.285, 14.994], [-4.049, -3.23, 15.86], [-6.534, -5.12, 15.882], [-9.078, -7.08, 15.907], [-1.544, -1.348, 15.87], [-4.037, -0.411, 16.301], [-6.598, -2.328, 16.258], [-1.515, -4.203, 16.278], [-4.029, -6.051, 16.241], [-5.752, -0.716, 17.243], [-8.346, -2.566, 17.188], [-3.257, -4.437, 17.177], [-5.788, -6.33, 17.208]]}}, {"contact_face": "(100)", "contact_strains_percent": [4.7, -2.1], "area_angstrom2": 57.1, "formula": "C161O48Ru19", "electron_barrier_eV": 3.42, "hole_barrier_eV": 1.88, "interface_energy_J_per_m2": 2.56, "rough_electron_barriers_at_the_semiconductors_upper_and_lower_faces_from_the_field_in_its_middle_eV": [3.36, 3.47], "k_mesh": [6, 4, 1], "largest_force_eV_per_angstrom": 0.289, "relaxation_settled": true, "thickest_mixed_layer_angstrom": 0.2, "contact_atoms": 67, "contact_atoms_over_3.6_angstrom_from_the_semiconductors": 37, "structure_from_the_learned_potential": {"lattice_angstrom": [[2.518, 5.035, 0.0], [-10.071, 2.518, 0.0], [1.034, 2.348, 28.603]], "species": ["O", "O", "O", "O", "O", "O", "O", "O", "Ru", "Ru", "Ru", "O", "O", "O", "O", "O", "O", "O", "O", "C", "C", "C", "C", "C", "C", "C", "C", "C", "C", "C", "C", "C", "C", "C", "C", "C", "C", "C", "C", "C", "C", "C", "C", "C", "C", "C", "C", "C", "C", "C", "C", "C", "C", "C", "C", "C", "C", "C", "C", "C", "C", "C", "C", "C", "C", "C", "C", "C", "C", "C", "C", "C", "C", "C", "C", "C", "C", "C", "C", "C", "C", "C", "C", "C", "C", "C", "C", "C", "C", "C", "C", "C", "C", "C", "C", "C", "C", "C", "C", "C", "C", "C", "C", "C", "C", "C", "C", "C", "C", "C", "C", "C", "C", "C", "C", "C", "C", "C", "C", "C", "C", "C", "C", "C", "C", "C", "C", "C", "C", "C", "C", "C", "C", "C", "C", "C", "C", "C", "C", "C", "C", "C", "C", "C", "C", "C", "C", "C", "C", "C", "C", "C", "C", "C", "C", "C", "C", "C", "C", "C", "C", "C", "C", "C", "C", "C", "C", "C", "C", "C", "C", "C", "O", "C", "C", "C", "C", "C", "C", "C", "C", "O", "O", "O", "O", "O", "O", "O", "Ru", "Ru", "Ru", "Ru", "O", "O", "O", "O", "O", "O", "O", "O", "Ru", "Ru", "Ru", "Ru", "O", "O", "O", "O", "O", "O", "O", "O", "Ru", "Ru", "Ru", "Ru", "O", "O", "O", "O", "O", "O", "O", "O", "Ru", "Ru", "Ru", "Ru"], "cartesian_positions_angstrom": [[-4.721, 6.759, -10.944], [-4.078, 2.54, -10.806], [-0.954, 3.016, -10.794], [-7.891, 6.096, -10.624], [-9.154, 3.663, -10.374], [0.276, 5.528, -10.324], [-2.536, 5.072, -10.325], [-6.257, 4.111, -10.284], [-0.788, 1.598, -9.55], [-3.864, 1.2, -9.508], [-7.772, 4.544, -9.334], [-2.402, 2.384, -8.444], [-0.17, 0.028, -8.381], [-7.65, 2.658, -8.316], [-4.98, 2.49, -8.285], [0.255, 2.662, -8.278], [-3.721, 5.028, -7.876], [-6.102, 5.114, -7.89], [-1.247, 5.011, -7.836], [-7.362, 5.037, -7.204], [2.229, 5.051, -7.131], [-7.53, 2.566, -7.094], [-2.074, 2.478, -7.109], [-4.925, 5.053, -7.082], [-5.038, 2.501, -7.054], [-0.363, 2.542, -7.041], [-2.518, 5.016, -7.048], [-0.019, 5.018, -6.986], [-7.597, 6.288, -6.333], [-7.517, 3.809, -6.285], [-4.997, 6.321, -6.246], [-0.082, 1.26, -6.254], [-5.009, 3.784, -6.237], [-2.474, 3.751, -6.228], [-5.022, 1.254, -6.213], [-2.483, 1.246, -6.211], [-0.051, 3.776, -6.185], [-8.825, 3.789, -5.394], [-6.305, 6.317, -5.382], [1.247, 3.744, -5.361], [-6.282, 3.791, -5.341], [-3.754, 3.75, -5.348], [-3.763, 1.281, -5.326], [-3.768, 6.308, -5.319], [-1.27, 3.78, -5.282], [-1.264, 1.232, -5.291], [-8.814, 2.527, -4.483], [-8.815, 5.031, -4.468], [-6.297, 5.049, -4.465], [-3.771, 5.03, -4.454], [-6.29, 2.53, -4.446], [1.262, 5.017, -4.442], [-3.774, 2.521, -4.444], [-1.259, 5.037, -4.433], [-1.266, 2.506, -4.421], [-7.553, 2.518, -3.561], [-7.553, 5.036, -3.561], [-5.036, 2.518, -3.561], [-5.036, 5.036, -3.561], [-2.518, 2.518, -3.561], [-2.518, 5.036, -3.561], [0.0, 0.0, -3.561], [0.0, 2.518, -3.561], [0.0, 5.036, -3.561], [-7.553, 3.777, -2.67], [-7.553, 6.294, -2.67], [-5.036, 3.777, -2.67], [-5.036, 6.294, -2.67], [-2.518, 3.777, -2.67], [-5.036, 1.259, -2.67], [0.0, 1.259, -2.67], [0.0, 3.777, -2.67], [-2.518, 1.259, -2.67], [-3.777, 6.294, -1.78], [-6.294, 3.777, -1.78], [-3.777, 1.259, -1.78], [-3.777, 3.777, -1.78], [-1.259, 1.259, -1.78], [-1.259, 3.777, -1.78], [-6.294, 6.294, -1.78], [-8.812, 3.777, -1.78], [1.259, 3.777, -1.78], [-6.294, 2.518, -0.89], [-6.294, 5.036, -0.89], [-3.777, 2.518, -0.89], [-3.777, 5.036, -0.89], [-1.259, 2.518, -0.89], [-1.259, 5.036, -0.89], [-8.812, 2.518, -0.89], [1.259, 2.518, -0.89], [1.259, 5.036, -0.89], [-2.518, 5.036, 0.0], [-5.036, 2.518, 0.0], [0.0, 5.036, 0.0], [-2.518, 2.518, 0.0], [0.0, 0.0, 0.0], [0.0, 2.518, 0.0], [-5.036, 5.036, 0.0], [-7.553, 2.518, 0.0], [-7.553, 5.036, 0.0], [-2.518, 6.294, 0.89], [-5.036, 3.777, 0.89], [-2.518, 1.259, 0.89], [-2.518, 3.777, 0.89], [0.0, 1.259, 0.89], [0.0, 3.777, 0.89], [-5.036, 6.294, 0.89], [-7.553, 3.777, 0.89], [-7.553, 6.294, 0.89], [-1.259, 3.777, 1.78], [-3.777, 1.259, 1.78], [1.259, 3.777, 1.78], [-1.259, 1.259, 1.78], [-6.294, 6.294, 1.78], [-8.812, 3.777, 1.78], [-3.777, 3.777, 1.78], [-3.777, 6.294, 1.78], [-6.294, 3.777, 1.78], [-1.259, 5.036, 2.67], [-3.777, 2.518, 2.67], [1.259, 5.036, 2.67], [-1.259, 2.518, 2.67], [-8.812, 2.518, 2.67], [1.259, 2.518, 2.67], [-3.777, 5.036, 2.67], [-6.294, 2.518, 2.67], [-6.294, 5.036, 2.67], [0.0, 2.518, 3.561], [0.0, 5.036, 3.561], [-7.553, 5.036, 3.561], [0.0, 0.0, 3.561], [-5.036, 5.036, 3.561], [-7.553, 2.518, 3.561], [-2.518, 2.518, 3.561], [-2.518, 5.036, 3.561], [-5.036, 2.518, 3.561], [-2.516, 3.782, 4.44], [-2.512, 1.255, 4.442], [-5.03, 3.78, 4.449], [-5.038, 1.264, 4.446], [-7.551, 3.777, 4.451], [-5.026, 6.295, 4.452], [-0.006, 3.769, 4.454], [-7.557, 6.294, 4.455], [-0.001, 1.254, 4.46], [-3.768, 1.272, 5.302], [-6.292, 3.761, 5.336], [-1.268, 3.768, 5.326], [-6.29, 6.299, 5.325], [-3.759, 3.804, 5.332], [-8.816, 3.793, 5.348], [-3.768, 6.296, 5.361], [-1.266, 1.232, 5.352], [1.243, 3.773, 5.363], [-3.74, 2.572, 6.175], [-1.267, 5.04, 6.168], [-6.289, 5.009, 6.181], [-8.811, 2.544, 6.204], [-1.272, 2.47, 6.224], [-6.278, 2.49, 6.26], [-3.754, 5.068, 6.282], [1.239, 2.541, 6.278], [1.23, 5.005, 6.285], [-4.951, 2.574, 7.065], [-7.529, 5.029, 7.103], [-2.511, 2.527, 7.112], [-5.06, 4.991, 7.113], [-7.536, 7.527, 7.132], [-2.44, 5.069, 7.144], [-0.103, 5.01, 7.136], [-7.602, 2.484, 7.163], [-0.084, 2.521, 7.214], [-4.958, 3.773, 7.854], [-7.43, 3.777, 7.925], [-2.904, 1.251, 7.919], [-4.578, 1.349, 7.937], [-7.236, 6.263, 7.95], [0.06, 1.223, 7.974], [-2.158, 3.786, 8.001], [-5.49, 6.239, 8.028], [-0.454, 3.788, 8.065], [-7.001, 3.867, 9.065], [0.426, 1.212, 9.15], [-7.871, 6.228, 9.178], [-2.81, 3.9, 9.188], [-2.382, 1.14, 9.199], [-4.91, 1.524, 9.246], [-5.15, 6.216, 9.342], [0.298, 4.248, 10.124], [-3.53, 2.522, 10.313], [-6.362, 2.479, 10.354], [-6.682, 7.167, 10.463], [-4.885, 3.643, 11.138], [-1.146, 4.666, 11.11], [1.72, 5.148, 11.265], [-7.828, 3.183, 11.363], [0.464, 2.67, 11.498], [-6.504, 5.735, 11.684], [-3.415, 6.2, 11.645], [-2.65, 2.142, 11.853], [-0.933, 1.566, 12.544], [-7.96, 4.688, 12.539], [-1.585, 5.864, 12.494], [-4.8, 5.13, 12.511], [0.137, 5.444, 13.458], [-9.34, 3.53, 13.423], [-3.036, 4.657, 13.326], [-6.271, 4.098, 13.412], [-1.109, 2.921, 13.917], [-8.129, 6.046, 13.879], [-4.33, 2.2, 13.877], [-4.933, 6.554, 13.86], [-2.855, 3.385, 14.75], [0.263, 4.03, 14.806], [-6.034, 2.707, 14.724], [-6.661, 7.121, 14.714], [1.738, 5.12, 15.628], [-7.769, 3.176, 15.59], [-1.457, 4.588, 15.642], [-4.576, 3.888, 15.563], [-2.644, 1.999, 16.07], [0.448, 2.596, 16.136], [-3.355, 6.474, 16.132], [-6.538, 5.685, 16.017], [-0.972, 1.422, 16.984], [-7.894, 4.515, 16.96], [-1.623, 6.049, 17.02], [-4.877, 5.24, 16.95]]}, "structure_relaxed_in_r2scan": {"lattice_angstrom": [[2.518, 5.035, 0.0], [-10.071, 2.518, 0.0], [0.997, 2.225, 28.606]], "species": ["O", "O", "O", "O", "O", "O", "O", "O", "Ru", "Ru", "Ru", "O", "O", "O", "O", "O", "O", "O", "O", "C", "C", "C", "C", "C", "C", "C", "C", "C", "C", "C", "C", "C", "C", "C", "C", "C", "C", "C", "C", "C", "C", "C", "C", "C", "C", "C", "C", "C", "C", "C", "C", "C", "C", "C", "C", "C", "C", "C", "C", "C", "C", "C", "C", "C", "C", "C", "C", "C", "C", "C", "C", "C", "C", "C", "C", "C", "C", "C", "C", "C", "C", "C", "C", "C", "C", "C", "C", "C", "C", "C", "C", "C", "C", "C", "C", "C", "C", "C", "C", "C", "C", "C", "C", "C", "C", "C", "C", "C", "C", "C", "C", "C", "C", "C", "C", "C", "C", "C", "C", "C", "C", "C", "C", "C", "C", "C", "C", "C", "C", "C", "C", "C", "C", "C", "C", "C", "C", "C", "C", "C", "C", "C", "C", "C", "C", "C", "C", "C", "C", "C", "C", "C", "C", "C", "C", "C", "C", "C", "C", "C", "C", "C", "C", "C", "C", "C", "C", "C", "C", "C", "C", "C", "O", "C", "C", "C", "C", "C", "C", "C", "C", "O", "O", "O", "O", "O", "O", "O", "Ru", "Ru", "Ru", "Ru", "O", "O", "O", "O", "O", "O", "O", "O", "Ru", "Ru", "Ru", "Ru", "O", "O", "O", "O", "O", "O", "O", "O", "Ru", "Ru", "Ru", "Ru", "O", "O", "O", "O", "O", "O", "O", "O", "Ru", "Ru", "Ru", "Ru"], "cartesian_positions_angstrom": [[-4.748, 6.817, -10.935], [-4.133, 2.608, -10.796], [-1.009, 3.083, -10.762], [-7.918, 6.134, -10.654], [-9.198, 3.689, -10.352], [0.234, 5.606, -10.341], [-2.595, 5.138, -10.369], [-6.316, 4.152, -10.292], [-0.842, 1.643, -9.556], [-3.93, 1.247, -9.514], [-7.8, 4.593, -9.338], [-2.44, 2.38, -8.44], [-0.159, 0.039, -8.409], [-7.693, 2.639, -8.318], [-5.022, 2.474, -8.316], [0.262, 2.667, -8.288], [-3.713, 5.022, -7.862], [-6.079, 5.106, -7.886], [-1.273, 5.012, -7.856], [-7.359, 5.031, -7.226], [2.199, 5.05, -7.163], [-7.493, 2.557, -7.101], [-2.083, 2.485, -7.109], [-4.923, 5.044, -7.075], [-5.082, 2.498, -7.069], [-0.364, 2.546, -7.05], [-2.516, 5.027, -7.052], [-0.003, 5.019, -6.989], [-7.598, 6.289, -6.349], [-7.507, 3.806, -6.287], [-4.992, 6.312, -6.245], [-0.09, 1.259, -6.265], [-5.01, 3.772, -6.235], [-2.469, 3.76, -6.235], [-5.029, 1.261, -6.208], [-2.486, 1.245, -6.209], [-0.062, 3.777, -6.182], [-8.826, 3.786, -5.406], [-6.305, 6.315, -5.389], [1.243, 3.738, -5.368], [-6.282, 3.791, -5.336], [-3.752, 3.75, -5.354], [-3.762, 1.281, -5.332], [-3.77, 6.302, -5.315], [-1.271, 3.784, -5.277], [-1.268, 1.232, -5.291], [-8.816, 2.528, -4.488], [-8.817, 5.025, -4.473], [-6.296, 5.049, -4.466], [-3.77, 5.028, -4.451], [-6.289, 2.526, -4.445], [1.262, 5.013, -4.445], [-3.774, 2.519, -4.447], [-1.259, 5.044, -4.432], [-1.266, 2.507, -4.421], [-7.553, 2.518, -3.561], [-7.553, 5.036, -3.561], [-5.036, 2.518, -3.561], [-5.036, 5.036, -3.561], [-2.518, 2.518, -3.561], [-2.518, 5.036, -3.561], [0.0, 0.0, -3.561], [0.0, 2.518, -3.561], [0.0, 5.036, -3.561], [-7.553, 3.777, -2.67], [-7.553, 6.294, -2.67], [-5.036, 3.777, -2.67], [-5.036, 6.294, -2.67], [-2.518, 3.777, -2.67], [-5.036, 1.259, -2.67], [0.0, 1.259, -2.67], [0.0, 3.777, -2.67], [-2.518, 1.259, -2.67], [-3.777, 6.294, -1.78], [-6.294, 3.777, -1.78], [-3.777, 1.259, -1.78], [-3.777, 3.777, -1.78], [-1.259, 1.259, -1.78], [-1.259, 3.777, -1.78], [-6.294, 6.294, -1.78], [-8.812, 3.777, -1.78], [1.259, 3.777, -1.78], [-6.294, 2.518, -0.89], [-6.294, 5.036, -0.89], [-3.777, 2.518, -0.89], [-3.777, 5.036, -0.89], [-1.259, 2.518, -0.89], [-1.259, 5.036, -0.89], [-8.812, 2.518, -0.89], [1.259, 2.518, -0.89], [1.259, 5.036, -0.89], [-2.518, 5.036, 0.0], [-5.036, 2.518, 0.0], [0.0, 5.036, 0.0], [-2.518, 2.518, 0.0], [0.0, 0.0, 0.0], [0.0, 2.518, 0.0], [-5.036, 5.036, 0.0], [-7.553, 2.518, 0.0], [-7.553, 5.036, 0.0], [-2.518, 6.294, 0.89], [-5.036, 3.777, 0.89], [-2.518, 1.259, 0.89], [-2.518, 3.777, 0.89], [0.0, 1.259, 0.89], [0.0, 3.777, 0.89], [-5.036, 6.294, 0.89], [-7.553, 3.777, 0.89], [-7.553, 6.294, 0.89], [-1.259, 3.777, 1.78], [-3.777, 1.259, 1.78], [1.259, 3.777, 1.78], [-1.259, 1.259, 1.78], [-6.294, 6.294, 1.78], [-8.812, 3.777, 1.78], [-3.777, 3.777, 1.78], [-3.777, 6.294, 1.78], [-6.294, 3.777, 1.78], [-1.259, 5.036, 2.67], [-3.777, 2.518, 2.67], [1.259, 5.036, 2.67], [-1.259, 2.518, 2.67], [-8.812, 2.518, 2.67], [1.259, 2.518, 2.67], [-3.777, 5.036, 2.67], [-6.294, 2.518, 2.67], [-6.294, 5.036, 2.67], [0.0, 2.518, 3.561], [0.0, 5.036, 3.561], [-7.553, 5.036, 3.561], [0.0, 0.0, 3.561], [-5.036, 5.036, 3.561], [-7.553, 2.518, 3.561], [-2.518, 2.518, 3.561], [-2.518, 5.036, 3.561], [-5.036, 2.518, 3.561], [-2.513, 3.784, 4.441], [-2.515, 1.256, 4.443], [-5.031, 3.78, 4.448], [-5.032, 1.265, 4.447], [-7.566, 3.776, 4.449], [-5.032, 6.293, 4.454], [-0.001, 3.771, 4.455], [-7.566, 6.293, 4.458], [-0.009, 1.254, 4.458], [-3.765, 1.271, 5.313], [-6.302, 3.756, 5.325], [-1.264, 3.763, 5.329], [-6.297, 6.29, 5.328], [-3.759, 3.809, 5.332], [-8.827, 3.786, 5.353], [-3.767, 6.3, 5.358], [-1.269, 1.238, 5.359], [1.24, 3.779, 5.377], [-3.746, 2.576, 6.178], [-1.271, 5.037, 6.172], [-6.29, 4.997, 6.181], [-8.813, 2.533, 6.207], [-1.275, 2.475, 6.239], [-6.282, 2.492, 6.255], [-3.766, 5.073, 6.283], [1.241, 2.533, 6.276], [1.224, 5.017, 6.294], [-4.959, 2.563, 7.068], [-7.531, 5.026, 7.108], [-2.517, 2.534, 7.125], [-5.071, 4.991, 7.121], [-7.541, 7.524, 7.132], [-2.45, 5.074, 7.147], [-0.103, 5.018, 7.144], [-7.599, 2.482, 7.166], [-0.072, 2.522, 7.211], [-4.969, 3.76, 7.84], [-7.426, 3.772, 7.933], [-2.902, 1.259, 7.936], [-4.56, 1.347, 7.957], [-7.248, 6.26, 7.953], [0.067, 1.218, 7.979], [-2.148, 3.802, 7.998], [-5.497, 6.236, 8.041], [-0.456, 3.785, 8.071], [-7.004, 3.858, 9.076], [0.457, 1.193, 9.142], [-7.908, 6.231, 9.169], [-2.816, 3.946, 9.184], [-2.384, 1.158, 9.214], [-4.888, 1.553, 9.272], [-5.147, 6.205, 9.345], [0.219, 4.192, 10.167], [-3.531, 2.587, 10.289], [-6.401, 2.491, 10.409], [-6.72, 7.124, 10.485], [-4.937, 3.653, 11.157], [-1.216, 4.623, 11.155], [1.646, 5.12, 11.249], [-7.903, 3.15, 11.401], [0.352, 2.623, 11.533], [-6.604, 5.685, 11.688], [-3.471, 6.184, 11.664], [-2.766, 2.0, 11.828], [-1.051, 1.487, 12.569], [-8.058, 4.645, 12.566], [-1.714, 5.78, 12.539], [-4.887, 5.1, 12.512], [0.039, 5.348, 13.477], [-9.445, 3.49, 13.452], [-3.121, 4.596, 13.352], [-6.349, 4.05, 13.43], [-1.21, 2.835, 13.921], [-8.211, 5.982, 13.899], [-4.413, 2.12, 13.885], [-5.024, 6.517, 13.845], [-2.94, 3.318, 14.781], [0.177, 3.951, 14.813], [-6.121, 2.645, 14.709], [-6.753, 7.084, 14.729], [1.641, 5.069, 15.646], [-7.84, 3.153, 15.601], [-1.552, 4.514, 15.674], [-4.654, 3.838, 15.588], [-2.732, 1.934, 16.079], [0.347, 2.526, 16.135], [-3.443, 6.42, 16.122], [-6.616, 5.652, 16.03], [-1.06, 1.354, 17.004], [-7.958, 4.479, 16.963], [-1.724, 5.96, 17.037], [-4.944, 5.205, 16.943]]}}], "notes_on_the_results": {"notes": ["the search could add or remove atoms at the chemical potentials given, as if from a reservoir, and the interface energy includes what that gained; had the two crystals been their only source, with pure elements left over, the same cells would give 3.80 J/m², or less if those elements reacted in turn"]}, "run_times": ["structure search with the learned potential PET-MAD, 3 runs (228 to 239 atoms): 1,556 to 1,719 s each on 16 vCPUs (AMD EPYC).", "r²SCAN relaxation in our DFT code, 2 runs (228 to 239 atoms): 255 to 353 s each on 16 vCPUs (AMD EPYC).", "r²SCAN single point in our DFT code (239 atoms): 483 s on 16 vCPUs (AMD EPYC).", "r²SCAN single point in our DFT code (228 atoms): 240 s on 16 vCPUs (AMD EPYC)."]}